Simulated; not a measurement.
{"formula": "K2SrHgF8", "space_group": "P2/m", "property": "magnetic ground state among collinear orders", "method": {"name": "r²SCAN", "program": "dft", "known_error": "On insulators without a U in our tests, it told rightly whether a magnet has a net moment or is an antiferromagnet in 124 of 135, missed measured ordered moments by 0.4 μB on average, and gave an order to 9 of 22 that really have none. Its competing phases and elements may have used any of our builds. Put on one zero, their energies agreed within 0.13 meV per atom in nine of ten, but about one magnetic run in fifty ended in another state."}, "notes": ["The moments are spins alone, and a site's is that within a sphere whose radius is about 0.4 of its atom's shortest bond.", "A label such as F1 counts that element's sites, in the structure's order.", "The values with spin–orbit coupling rest on a further run, with no atom moved and the spins started along c. All the others leave it out."], "caution": "Some of these results are doubtful; see the notes after them.", "structure": {"cell": {"a": 4.114, "b": 7.902, "c": 6.133, "beta": 95.8}, "sites": [["K", "2i", 0, 0.2518, 0], ["Sr", "1g", 0.5, 0, 0.5], ["Hg", "1h", 0.5, 0.5, 0.5], ["F", "2m", 0.023, 0, 0.7309], ["F", "2n", 0.0678, 0.5, 0.2945], ["F", "4o", 0.4438, 0.2853, 0.7062]], "relaxed_in": "r²SCAN", "starting_structure": "a calculated one from the Alexandria database"}, "values": {"magnetic_order": "ferromagnetic", "kind_of_order_is_decided_in_this_method": false, "net_moment_μB_per_formula_unit": 2.0, "magnetisation_T": 0.12, "site_moments_μB": {"Hg": 0.52, "F1": 0.05, "F2": 0.22, "F3": 0.24}, "with_spin_orbit": {"sizes_of_spin_moments_μB": {"Hg": 0.51, "F": {"from": 0.04, "to": 0.23}}, "net_spin_moment_μB_per_formula_unit": 1.95}, "without_it_on_the_same_k_points": {"sizes_of_spin_moments_μB": {"Hg": 0.52, "F": {"from": 0.05, "to": 0.24}}, "net_spin_moment_μB_per_formula_unit": 2.0}, "list_of_orders": [{"order": "parallel spins", "energy_meV_per_magnetic_atom": 0}, {"order": "spins opposed in none of the Hg–Hg pairs at 4.11 Å, all at 6.13 Å and none at 7.90 Å", "energy_meV_per_magnetic_atom": 0.1}, {"order": "spins opposed in none of the Hg–Hg pairs at 4.11 Å, none at 6.13 Å and all at 7.90 Å", "energy_meV_per_magnetic_atom": 1.5}, {"order": "spins opposed in none of the Hg–Hg pairs at 4.11 Å, all at 6.13 Å and all at 7.90 Å", "energy_meV_per_magnetic_atom": 1.5}, {"order": "spins opposed in all of the Hg–Hg pairs at 4.11 Å, all at 6.13 Å and none at 7.90 Å", "energy_meV_per_magnetic_atom": 5.3}]}, "ground_state": {"method": "r²SCAN", "program": "dft", "energy_above_hull_meV_per_atom": 71}, "notes_on_the_results": {"notes": ["By their coarse meshes of k-points, the list's energies can be several meV off.", "The magnetic order is undecided, since the lowest states are too close to rank with confidence. One of them has opposed spins and no net moment, and the values are for another.", "This is the lowest state found from ten collinear starts. The list's distances and energies, per Hg, are from rougher runs with fewer k-points, on the structure relaxed from parallel spins. With the full k-points, and relaxed only where that promised a gain, the best other state lies 0.1 meV per Hg higher. In the rougher runs, an opposed order at +1.5 meV per Hg has a gap in r²SCAN that is 0.07 eV wider than parallel spins'. The list leaves out further states, from +3.4 up.", "In r²SCAN, a gap as narrow as this crystal's is often half the real one, or less."]}}